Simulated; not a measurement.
{"series": "Guests put into the same voids of amorphous Hf₄₁Si₁₁N₄₈, in which only the guest changes", "guest": "La", "host": "amorphous Hf₄₁Si₁₁N₄₈", "what": "One extra La atom, put in turn into each cell's roomiest void and the roomiest that lies 4.5 Å or more from that, and the lowest way that was found out of the place in which it comes to rest. That can be the site of a host atom, which it has pushed away. These are single hops, often uphill or with neighbours moving too, and not a path across the film.", "method": "Plane-wave PAW DFT in our DFT code, in neutral cells at the host's own lattice, with a Gaussian smearing of 0.1 eV and no vibrational terms. r²SCAN relaxed the atoms to about 0.025 eV/Å, and ran climbing-image elastic bands to 0.06, at the one k-point (¼, ¼, ¼) and without the program's default test that a top has only one unstable direction. Its energies are single points with a search for lower electronic states, on a shifted 2×2×2 mesh, with a smooth cutoff centred on 510 eV, and are extrapolated to no smearing. PBEsol and RPBE have the same structures, scaled to the host's volume in that functional, with no relaxation or search of their own, so a very low barrier can come out negative. They start from r²SCAN's state, or for a foreign guest from V to Ni afresh, with a moment on it.", "search": "The learned potential PET-MAD-S 1.6 let the guest fall, up to six times, to any lower state that it found within 2 Å or behind a barrier under 0.3 eV. It then pulled it in up to 16 directions until it rested in a well 2 Å or more away, and relaxed up to six of those paths. r²SCAN ran up to four of the lowest. From r²SCAN's start, another learned potential then made bands to up to 32 points around the guest, and r²SCAN ran up to three of the lowest. Where r²SCAN met a lower start, both searches proposed again from there, for up to six rounds in all. r²SCAN's lowest band from the last start that moves the guest 1.8 Å or more is given, with any that ends in a well preferred.", "definitions": "The solution energy is the cell's with the guest, less the host's and that of an atom of the guest's element. Where the host relaxed to a lower state once the guest was taken out, that state is the reference (host_settled_by_eV). The barrier is the path's top over its start, and the top over the element is the sum of those two. Any settling of the glass along the path counts in its top and end. An element's reference is its crystal, relaxed in each functional: double hexagonal close-packed La. A rate is (kT/h) exp(−barrier/kT), with that prefactor assumed, for a guest that is already at the start. It ignores the hop back, and so is no rate of diffusion. Neighbours lie within 0.45 Å of the sum of the two covalent radii. Charges and volumes are Bader's, and are null where the program warned of unstable basins at or beside the guest, and for Be, whose charges proved erratic. Moments are Hirshfeld's, and in a host that is otherwise no magnet a small one on the cell alone may be an artefact. atoms_near lists those within 3.6 Å of the guest, by their x, y and z from it in Å. band is at the one k-point, and gives each image's distance of the guest from its start in Å, and its energy in eV. Of the other bands, an unfinished one was usually stopped as too high, so its top is no saddle, and one to no well ends under 0.05 eV below its top. band's_warnings are the program's own codes. estimated_change_at_a_relaxed_volume_eV comes from the pressures and the bulk modulus, and isn't included in any value.", "lab_check": "This missed its check. It rests on three loose measurements of Cu's activation energy, with a mark of 25% on average. The last probably includes the energy of solution, and our mean top over the element is 58% under it. We found no value that we could use for amorphous Ta–N, Ta–Si–N, Ti–Si–N, W–N or a carbide. In 32 scored cases in metallic glasses the same barrier was on average 53% off, and too low in all. So these single hops' barriers and rates shouldn't be taken for those of long-range diffusion. No solution energy was checked.", "known_errors": "Sites differ, so in nitrides and carbides a case's mean solution energy has a standard error of about 0.24 eV (34% of its typical size), and its mean barrier one of 0.23 eV (18%). In other hosts those are 0.16 eV (26%) and 0.18 eV (16%). A missed path leaves a barrier too high, and a missed site leaves a solution energy too high and usually its barrier too low. A settling of the glass that no run exposed counts as binding, and leaves a solution energy too low. The later rounds of the search lowered the first round's top by over 0.1 eV in 161 of 791 voids. In 5% of hops the motion across the top is chiefly the host's, so the barrier of the guest's own step may differ. In 15 cases, a search twice as hard from another seed moved 90 solution energies by a mean of 0.24 eV (31% of their mean size): 22 down and 14 up by over 0.1 eV, and at worst by 2.0. It moved 88 barriers by a mean of 0.29 eV (22% of their mean size): 22 down and 24 up by over 0.1 eV, and at worst by 2.5. It moved those 15 cases' mean barriers by a mean of 0.16 eV (12% of their mean size). Going from the one k-point to the mesh moved 1309 barriers of voids and vacancies by a mean of 0.05 eV (5% of their mean size), and a 3×3×3 mesh then moved 16 voids' barriers by a mean of 0.02 eV (1% of their mean size). VASP's r²SCAN, on the same structures, differed from 23 barriers by a mean of 0.005 eV (0.5% of their mean size). The test of a top's order left 13 voids' barriers unchanged, 12 of them in metallic glasses. Three more, in trial cells of nitrides, gave no comparison, as the repeat found a lower start. No larger cell was tried.", "the_host": {"cells": "3 periodic cells with no surface, chosen from four or five for a low energy and no strong Bragg peak, though so small a cell can be partly ordered or demixed. Learned potentials quenched them from the melt (NEP89, under 1 GPa, at about 600 K/ps; PET-MAD-S 1.6 at about 300 K/ps), with springs to keep hot anions from pairing. The learned PET-MAD-S 1.6 annealed each briefly and kept whichever of 430 or more local disturbances, swaps of unlike atoms among them, lowered it, and r²SCAN relaxed it to about zero stress. Such a glass can still settle further, and a deposited film can be more porous, less pure or crystalline.", "atoms_in_a_cell": {"Hf": 46, "N": 54, "Si": 12}, "in_r²SCAN_without_spin": {"density_g_cm3": 9.89, "one_cell's_rough_bulk_modulus_GPa": 170, "states_at_the_Fermi_level_per_eV_and_atom": 0.15, "mean_Bader_charges_e": {"Hf": 2.19, "N": -1.85, "Si": -0.09}}}, "over_the_voids": {"solution_energy_eV": {"count": 6, "mean": {"r²SCAN": -0.26, "PBEsol": -0.75, "RPBE": -0.06}, "r²SCAN's_range": [-1.94, 1.19], "r²SCAN's_standard_error": 0.41, "methods'_agreement_beyond_0.05_eV": {"on_each_member's_sign": {"agree": 5, "disagree": 1}, "on_each_pair's_order": {"agree": 11, "disagree": 3, "too_close_to_tell": 1}}}, "barrier_eV": {"count": 6, "mean": {"r²SCAN": 2.02, "PBEsol": 1.85, "RPBE": 1.84}, "r²SCAN's_range": [1.13, 3.31], "r²SCAN's_standard_error": 0.38, "methods'_agreement_beyond_0.05_eV": {"on_each_member's_sign": {"agree": 6, "disagree": 0}, "on_each_pair's_order": {"agree": 8, "disagree": 5, "too_close_to_tell": 2}}}, "top_over_the_element_eV": {"count": 6, "mean": {"r²SCAN": 1.76, "RPBE": 1.78}, "r²SCAN's_range": [1.07, 3.05], "r²SCAN's_standard_error": 0.32, "methods'_agreement_beyond_0.05_eV": {"on_each_member's_sign": {"agree": 6, "disagree": 0}, "on_each_pair's_order": {"agree": 13, "disagree": 2}}}}, "voids": [{"cell": 1, "solution_energy_eV": {"r²SCAN": -0.41, "PBEsol": -0.61, "RPBE": -0.17}, "barrier_eV": {"r²SCAN": 1.48, "PBEsol": 1.3, "RPBE": 1.28}, "top_over_the_element_eV": {"r²SCAN": 1.07, "PBEsol": 0.69, "RPBE": 1.11}, "end_over_start_eV": {"r²SCAN": 0.76, "PBEsol": 0.5, "RPBE": 0.63}, "log10_of_the_hop's_rate_per_s": {"100 °C": {"r²SCAN": -7.1, "PBEsol": -4.7, "RPBE": -4.4, "spread": 2.7}, "400 °C": {"r²SCAN": 2.0, "PBEsol": 3.4, "RPBE": 3.6, "spread": 1.6}}, "in_r²SCAN": {"start's_distance_from_the_void_Å": 0.8, "at_the_start": {"neighbours": {"Hf": {"count": 11, "shortest_Å": 3.07, "mean_Å": 3.63}, "N": {"count": 5, "shortest_Å": 2.41, "mean_Å": 2.76}, "Si": {"count": 3, "shortest_Å": 3.03, "mean_Å": 3.29}}, "charge_e": 1.59, "volume_Å³": 20.4, "moment_μB": 0.0, "atoms_near": "N 1.93 1.34 0.56; N -0.47 -0.57 2.55; N -0.24 2.30 1.65; N -1.97 -0.30 -2.15; N -2.50 -1.60 0.19; Si 0.71 -2.94 0.23; Hf 1.07 0.99 2.71; Hf -1.36 -2.37 -1.61; Si 0.70 -1.16 -2.95; N -1.35 2.43 -1.76; Hf -2.64 -0.52 2.00; N -2.76 1.61 1.10; Hf 2.50 2.06 -1.29; Hf -1.61 3.15 0.16; N 1.17 1.77 -2.84; Si 2.91 -2.06 0.38; Hf -3.48 0.40 -0.80"}, "host_atoms_displaced_over_1_Å_at_the_start": {"Hf": 1, "N": 1, "Si": 2}, "rise_in_the_cell's_pressure_on_insertion_GPa": 1.45, "estimated_change_at_a_relaxed_volume_eV": {"solution_energy": -0.06, "barrier": -0.03}, "at_the_top": {"neighbours": {"Hf": {"count": 11, "shortest_Å": 3.09, "mean_Å": 3.67}, "N": {"count": 4, "shortest_Å": 2.36, "mean_Å": 2.77}, "Si": {"count": 3, "shortest_Å": 3.06, "mean_Å": 3.27}}, "charge_e": 1.51, "volume_Å³": 21.4, "moment_μB": 0.0, "atoms_near": "N 1.72 1.13 1.16; N 0.83 1.68 -2.08; N -2.36 -0.27 -1.50; Si 0.14 -2.93 0.88; Hf -1.80 -2.32 -0.97; Hf 2.25 2.10 -0.57; N -1.67 2.41 -1.12; Hf -1.20 0.98 -2.74; Hf 0.75 0.69 3.02; Si 0.25 -1.43 -2.84; N 1.89 -1.50 -2.21; N -0.44 2.29 2.39; N -1.03 -0.47 3.29; N -3.05 -1.59 0.83; Si 2.29 -2.22 1.58"}, "moving_most_across_the_top": "the guest", "at_the_end": {"neighbours": {"Hf": {"count": 8, "shortest_Å": 2.9, "mean_Å": 3.61}, "N": {"count": 5, "shortest_Å": 2.45, "mean_Å": 2.63}, "Si": {"count": 4, "shortest_Å": 3.03, "mean_Å": 3.14}}, "charge_e": 1.53, "volume_Å³": 20.2, "moment_μB": 0.0}, "jump_Å": 2.86, "neighbours_left_behind": 10, "other_atoms_that_moved_over_1_Å": ["Si 1.2"], "band": [[0.0, 0.0], [0.0, 0.04], [0.1, 0.04], [0.5, 0.94], [0.8, 1.43], [1.7, 1.24], [2.1, 1.31], [2.5, 1.08], [2.9, 0.73]], "band's_warnings": ["neb_end_point"], "other_bands'_tops_eV": ["1.43", "1.61", "2.84 (unfinished)"], "moved_with_spin": false, "rise_in_the_cell's_pressure_from_start_to_top_GPa": 0.35}}, {"cell": 1, "solution_energy_eV": {"r²SCAN": 0.02, "PBEsol": -0.73, "RPBE": 0.21}, "barrier_eV": {"r²SCAN": 3.03, "PBEsol": 3.2, "RPBE": 2.7}, "top_over_the_element_eV": {"r²SCAN": 3.05, "PBEsol": 2.46, "RPBE": 2.9}, "end_over_start_eV": {"r²SCAN": 2.89, "PBEsol": 3.09, "RPBE": 2.55}, "log10_of_the_hop's_rate_per_s": {"100 °C": {"r²SCAN": -28.1, "PBEsol": -30.3, "RPBE": -23.5, "spread": 6.8}, "400 °C": {"r²SCAN": -9.6, "PBEsol": -10.8, "RPBE": -7.0, "spread": 3.8}}, "in_r²SCAN": {"start's_distance_from_the_void_Å": 0.7, "at_the_start": {"neighbours": {"Hf": {"count": 10, "shortest_Å": 3.11, "mean_Å": 3.53}, "N": {"count": 5, "shortest_Å": 2.49, "mean_Å": 2.61}, "Si": {"count": 3, "shortest_Å": 3.13, "mean_Å": 3.31}}, "charge_e": 1.64, "volume_Å³": 19.1, "moment_μB": 0.0, "cell's_moment_μB": 0.5, "atoms_near": "N -0.65 -2.35 -0.53; N 1.02 0.06 2.28; N -1.23 2.16 0.38; N -2.27 0.29 -1.42; N -2.21 -0.90 1.56; Hf 1.45 -2.74 0.24; Si 1.50 1.71 -2.15; Hf -1.35 2.18 -1.87; Si 3.17 -0.83 -0.74; Hf -3.19 0.89 0.58; Hf -2.54 -1.75 -1.37; Hf -0.86 -0.40 3.29; Hf 3.00 0.65 1.53; Si 1.06 -0.43 -3.25; Hf 0.61 3.40 0.32"}, "host_atoms_displaced_over_1_Å_at_the_start": {"Hf": 1, "N": 1, "Si": 2}, "rise_in_the_cell's_pressure_on_insertion_GPa": 0.81, "estimated_change_at_a_relaxed_volume_eV": {"solution_energy": -0.02, "barrier": -0.15}, "at_the_top": {"neighbours": {"Hf": {"count": 10, "shortest_Å": 3.24, "mean_Å": 3.66}, "N": {"count": 1, "shortest_Å": 3.04, "mean_Å": 3.04}, "Si": {"count": 4, "shortest_Å": 2.65, "mean_Å": 2.91}}, "charge_e": 1.03, "volume_Å³": 22.9, "moment_μB": 0.0}, "moving_most_across_the_top": "the guest", "at_the_end": {"neighbours": {"Hf": {"count": 11, "shortest_Å": 3.03, "mean_Å": 3.74}, "Si": {"count": 5, "shortest_Å": 2.64, "mean_Å": 2.94}}, "charge_e": 0.97, "volume_Å³": 22.8, "moment_μB": 0.0}, "jump_Å": 2.72, "neighbours_left_behind": 10, "other_atoms_that_moved_over_1_Å": ["Hf 1.7", "Si 1.6", "Si 1.2"], "band": [[0.0, 0.0], [0.1, 0.21], [0.2, 0.62], [0.3, 0.8], [0.4, 0.59], [0.7, 1.15], [1.1, 1.93], [1.6, 2.68], [2.2, 3.13], [2.6, 3.04], [2.7, 2.98]], "other_bands'_tops_eV": ["3.50 (unfinished)", "3.55 (unfinished)", "3.96 (unfinished)", "3.46 (unfinished)"], "moved_with_spin": false, "rise_in_the_cell's_pressure_from_start_to_top_GPa": 1.57}}, {"cell": 2, "solution_energy_eV": {"r²SCAN": -0.29, "PBEsol": -0.92, "RPBE": -0.09}, "barrier_eV": {"PBEsol": 1.29, "RPBE": 1.33}, "top_over_the_element_eV": {"PBEsol": 0.37, "RPBE": 1.24}, "end_over_start_eV": {"PBEsol": 1.02, "RPBE": 0.97}, "log10_of_the_hop's_rate_per_s": {"100 °C": {"r²SCAN": -5.8, "PBEsol": -4.6, "RPBE": -5.1, "spread": 1.2}, "400 °C": {"r²SCAN": 2.8, "PBEsol": 3.5, "RPBE": 3.2, "spread": 0.7}}, "in_r²SCAN": {"start's_distance_from_the_void_Å": 0.2, "at_the_start": {"neighbours": {"Hf": {"count": 9, "shortest_Å": 3.14, "mean_Å": 3.34}, "N": {"count": 8, "shortest_Å": 2.41, "mean_Å": 2.7}}, "charge_e": 1.78, "volume_Å³": 18.8, "moment_μB": 0.0, "cell's_moment_μB": 0.7, "atoms_near": "N 1.49 -0.58 1.80; N -1.62 1.59 -0.92; N 1.92 1.51 -0.32; N -2.42 -1.06 -0.49; N -0.24 -2.42 1.28; N 1.08 -2.39 -1.05; N 0.08 0.43 -2.89; N -2.09 0.24 2.32; Hf -3.02 0.62 0.57; Hf -1.06 -2.92 -0.74; Hf -2.03 -0.05 -2.51; Hf 1.87 -2.55 0.87; Hf 3.09 0.45 1.07; Hf 0.89 -1.41 -3.01; Hf 0.09 -1.20 3.23; Hf 1.11 3.19 0.76; N -1.11 -2.00 -2.65; Hf 0.01 2.50 -2.50"}, "host_atoms_displaced_over_1_Å_at_the_start": {"Hf": 1, "N": 2, "Si": 2}, "rise_in_the_cell's_pressure_on_insertion_GPa": 0.39, "estimated_change_at_a_relaxed_volume_eV": {"solution_energy": 0.0, "barrier": -0.01}, "at_the_top": {"neighbours": {"Hf": {"count": 12, "shortest_Å": 3.16, "mean_Å": 3.64}, "N": {"count": 7, "shortest_Å": 2.33, "mean_Å": 2.68}}, "charge_e": 1.84, "volume_Å³": 18.9, "moment_μB": 0.0, "cell's_moment_μB": 0.6, "atoms_near": "N -1.25 0.82 -1.78; N 0.97 1.84 1.06; N 1.64 -1.01 -1.61; N -0.12 -2.55 0.37; N -0.09 -0.18 2.81; N -2.25 -1.60 -1.13; Hf -0.58 -2.28 -2.12; N 2.38 -1.15 1.76; Hf 1.80 0.71 2.57; N -2.58 1.94 0.42; Hf -1.24 2.86 -1.21; N 0.84 2.78 -1.67; Hf -3.20 0.31 -1.09; Hf 0.46 -2.26 2.55; Hf -2.22 -2.65 0.73"}, "moving_most_across_the_top": "Hf, 3.2 Å from the guest", "at_the_end": {"neighbours": {"Hf": {"count": 12, "shortest_Å": 3.32, "mean_Å": 3.69}, "N": {"count": 6, "shortest_Å": 2.35, "mean_Å": 2.59}, "Si": {"count": 1, "shortest_Å": 3.35, "mean_Å": 3.35}}, "charge_e": 1.88, "volume_Å³": 19.0, "moment_μB": 0.0}, "jump_Å": 2.11, "neighbours_left_behind": 6, "other_atoms_that_moved_over_1_Å": ["Hf 2.0", "Hf 1.5"], "band": [[0.0, 0.0], [0.4, 0.31], [0.9, 0.99], [1.7, 1.35], [1.9, 1.43], [2.1, 1.25], [2.1, 1.23], [2.1, 1.18], [2.1, 1.07]], "other_bands'_tops_eV": ["2.40", "1.55 (unfinished)"], "moved_with_spin": false, "rise_in_the_cell's_pressure_from_start_to_top_GPa": -1.0}}, {"cell": 2, "solution_energy_eV": {"r²SCAN": 1.19, "PBEsol": 0.41, "RPBE": 1.32}, "barrier_eV": {"r²SCAN": 1.13, "PBEsol": 1.32, "RPBE": 1.08}, "top_over_the_element_eV": {"r²SCAN": 2.32, "PBEsol": 1.73, "RPBE": 2.41}, "end_over_start_eV": {"r²SCAN": -0.45, "PBEsol": -0.17, "RPBE": -0.36}, "log10_of_the_hop's_rate_per_s": {"100 °C": {"r²SCAN": -2.3, "PBEsol": -4.9, "RPBE": -1.7, "spread": 3.2}, "400 °C": {"r²SCAN": 4.7, "PBEsol": 3.3, "RPBE": 5.0, "spread": 1.7}}, "in_r²SCAN": {"start's_distance_from_the_void_Å": 0.7, "at_the_start": {"neighbours": {"Hf": {"count": 9, "shortest_Å": 3.04, "mean_Å": 3.36}, "N": {"count": 8, "shortest_Å": 2.5, "mean_Å": 2.78}, "Si": {"count": 1, "shortest_Å": 3.3, "mean_Å": 3.3}}, "charge_e": 1.46, "volume_Å³": 20.1, "moment_μB": 0.0, "atoms_near": "N 1.90 1.01 1.27; N -0.82 1.44 -1.93; N -2.35 -1.10 -0.87; N 0.15 -1.80 -2.06; N -1.72 1.94 0.91; N 1.93 0.68 -1.96; N -0.17 -0.06 2.93; Hf 3.03 -0.05 -0.21; Hf -3.01 0.35 0.50; Hf -1.18 -2.88 -0.38; N -0.29 -2.80 1.43; Hf -1.52 -0.54 -2.73; Hf -0.16 2.07 2.40; Si 0.80 1.90 -2.57; Hf -0.90 3.23 -0.62; Hf 1.90 -0.51 2.93"}, "host_atoms_displaced_over_1_Å_at_the_start": {}, "rise_in_the_cell's_pressure_on_insertion_GPa": 1.3, "estimated_change_at_a_relaxed_volume_eV": {"solution_energy": -0.05, "barrier": -0.04}, "at_the_top": {"neighbours": {"Hf": {"count": 11, "shortest_Å": 2.78, "mean_Å": 3.63}, "N": {"count": 6, "shortest_Å": 2.32, "mean_Å": 2.8}}, "charge_e": 1.55, "volume_Å³": 22.1, "moment_μB": 0.3, "cell's_moment_μB": 0.1, "moment's_size_in_each_method_μB": {"r²SCAN": 0.3, "PBEsol": 0.0, "RPBE": 0.2}, "atoms_near": "N -0.53 -0.45 -2.22; N 0.89 1.99 1.37; N -1.16 -1.75 1.62; Hf 2.38 1.42 -0.17; Hf -2.31 -1.86 -0.07; N 1.25 1.93 -1.93; N 2.66 -0.39 -1.47; N -3.09 0.01 -0.73; Hf 1.10 0.66 3.15; N 3.10 0.14 1.41; Hf -2.28 0.70 -2.50; Hf 1.36 0.03 -3.25; N -1.04 1.09 3.26"}, "moving_most_across_the_top": "the guest", "at_the_end": {"neighbours": {"Hf": {"count": 9, "shortest_Å": 2.97, "mean_Å": 3.32}, "N": {"count": 7, "shortest_Å": 2.37, "mean_Å": 2.7}}, "charge_e": 1.63, "volume_Å³": 19.4, "moment_μB": 0.0}, "jump_Å": 3.67, "neighbours_left_behind": 13, "other_atoms_that_moved_over_1_Å": [], "band": [[0.0, 0.0], [0.2, 0.1], [0.6, 0.63], [1.4, 1.2], [2.5, 0.45], [3.2, -0.12], [3.7, -0.42]], "other_bands'_tops_eV": ["1.20", "1.20", "1.20", "2.22 (unfinished)"], "moved_with_spin": false, "rise_in_the_cell's_pressure_from_start_to_top_GPa": 0.46}}, {"cell": 3, "solution_energy_eV": {"r²SCAN": -0.15, "PBEsol": -0.4, "RPBE": -0.07}, "barrier_eV": {"r²SCAN": 1.78, "PBEsol": 1.24, "RPBE": 1.73}, "top_over_the_element_eV": {"r²SCAN": 1.64, "PBEsol": 0.84, "RPBE": 1.65}, "end_over_start_eV": {"r²SCAN": 0.76, "PBEsol": 0.29, "RPBE": 0.7}, "log10_of_the_hop's_rate_per_s": {"100 °C": {"r²SCAN": -11.2, "PBEsol": -3.9, "RPBE": -10.5, "spread": 7.3}, "400 °C": {"r²SCAN": -0.2, "PBEsol": 3.8, "RPBE": 0.2, "spread": 4.0}}, "in_r²SCAN": {"start's_distance_from_the_void_Å": 1.1, "at_the_start": {"neighbours": {"Hf": {"count": 11, "shortest_Å": 3.04, "mean_Å": 3.59}, "N": {"count": 6, "shortest_Å": 2.44, "mean_Å": 2.68}, "Si": {"count": 2, "shortest_Å": 2.96, "mean_Å": 2.98}}, "charge_e": 1.47, "volume_Å³": 19.7, "moment_μB": 0.0, "atoms_near": "N 2.21 -0.89 -0.51; N -1.92 -0.31 1.67; N -0.25 -2.60 0.02; N -0.90 1.39 -2.07; N -2.38 -0.84 -1.14; Si 2.89 0.48 0.40; Si -0.28 2.75 -1.20; Hf -0.89 -2.16 -1.95; N 1.33 -1.56 2.29; Hf 0.99 2.50 1.58; Hf -2.10 -2.28 1.09; Hf -3.20 1.06 0.56; Hf 2.24 -2.50 0.76; Hf 2.26 -1.23 -2.51"}, "host_atoms_displaced_over_1_Å_at_the_start": {"Hf": 1}, "rise_in_the_cell's_pressure_on_insertion_GPa": 1.96, "estimated_change_at_a_relaxed_volume_eV": {"solution_energy": -0.1, "barrier": 0.03}, "at_the_top": {"neighbours": {"Hf": {"count": 11, "shortest_Å": 3.05, "mean_Å": 3.61}, "N": {"count": 5, "shortest_Å": 2.21, "mean_Å": 2.62}, "Si": {"count": 1, "shortest_Å": 2.93, "mean_Å": 2.93}}, "charge_e": 1.56, "volume_Å³": 20.1, "moment_μB": 0.1, "cell's_moment_μB": 0.3, "atoms_near": "N 0.85 -2.00 0.43; N -2.58 -0.11 0.13; N 0.97 -0.59 -2.33; N -0.82 1.88 1.61; Si 2.33 0.59 -1.68; Hf -2.17 0.19 2.13; N -0.41 -0.78 2.95; Hf 0.29 3.07 -0.59; Hf 1.46 -2.45 -1.37; N -0.95 -2.51 -1.92; Hf -0.32 -2.76 2.00; Hf -2.69 -2.00 -0.76; N 1.76 2.97 0.93; Hf 3.12 1.39 1.04"}, "moving_most_across_the_top": "the guest", "at_the_end": {"neighbours": {"Hf": {"count": 9, "shortest_Å": 3.26, "mean_Å": 3.46}, "N": {"count": 6, "shortest_Å": 2.24, "mean_Å": 2.69}, "Si": {"count": 2, "shortest_Å": 2.96, "mean_Å": 3.12}}, "charge_e": 1.71, "volume_Å³": 19.2, "moment_μB": 0.0}, "jump_Å": 3.68, "neighbours_left_behind": 13, "other_atoms_that_moved_over_1_Å": ["Hf 2.7", "Hf 1.0"], "band": [[0.0, 0.0], [0.6, 0.57], [1.0, 1.71], [1.2, 1.5], [2.0, 1.73], [2.2, 1.55], [3.0, 1.45], [3.3, 1.11], [3.7, 0.68], [3.7, 0.6], [3.7, 0.68]], "band_ended_unconverged_with_forces_eV_Å": {"at_its_top": 0.015, "largest": 0.096}, "other_bands'_tops_eV": ["3.04 (unfinished)", "4.42 (unfinished)"], "proposed_paths_that_gave_no_band": 1, "moved_with_spin": false, "rise_in_the_cell's_pressure_from_start_to_top_GPa": -0.26}}, {"cell": 3, "solution_energy_eV": {"r²SCAN": -1.94, "PBEsol": -2.25, "RPBE": -1.56}, "barrier_eV": {"r²SCAN": 3.31, "PBEsol": 2.74, "RPBE": 2.91}, "top_over_the_element_eV": {"r²SCAN": 1.37, "PBEsol": 0.48, "RPBE": 1.35}, "end_over_start_eV": {"r²SCAN": 2.26, "PBEsol": 1.91, "RPBE": 1.89}, "log10_of_the_hop's_rate_per_s": {"100 °C": {"r²SCAN": -31.8, "PBEsol": -24.1, "RPBE": -26.5, "spread": 7.7}, "400 °C": {"r²SCAN": -11.6, "PBEsol": -7.3, "RPBE": -8.7, "spread": 4.3}}, "in_r²SCAN": {"start's_distance_from_the_void_Å": 2.6, "at_the_start": {"neighbours": {"Hf": {"count": 9, "shortest_Å": 3.08, "mean_Å": 3.6}, "N": {"count": 5, "shortest_Å": 2.38, "mean_Å": 2.71}, "Si": {"count": 3, "shortest_Å": 2.91, "mean_Å": 2.98}}, "charge_e": 1.63, "volume_Å³": 20.0, "moment_μB": 0.0, "atoms_near": "N 1.09 2.10 -0.13; N 1.35 -1.96 1.09; N -1.72 1.78 0.98; N -0.84 -0.98 2.49; Si 1.02 0.31 -2.71; Si -2.52 1.51 -0.60; Si 2.77 -0.28 -1.18; N -1.70 -2.50 -0.55; Hf -0.64 -2.77 1.18; Hf 2.88 1.60 0.76; Hf -0.07 3.17 1.20; Hf -2.85 0.05 1.87; N 2.20 0.67 2.68"}, "host_atoms_displaced_over_1_Å_at_the_start": {"Hf": 4, "N": 4, "Si": 1}, "rise_in_the_cell's_pressure_on_insertion_GPa": 2.23, "estimated_change_at_a_relaxed_volume_eV": {"solution_energy": -0.14, "barrier": 0.08}, "at_the_top": {"neighbours": {"Hf": {"count": 9, "shortest_Å": 3.14, "mean_Å": 3.48}, "N": {"count": 5, "shortest_Å": 2.48, "mean_Å": 2.62}, "Si": {"count": 2, "shortest_Å": 3.08, "mean_Å": 3.1}}, "charge_e": 1.65, "volume_Å³": 19.7, "moment_μB": 0.1, "cell's_moment_μB": 1.0, "atoms_near": "N -1.88 -0.33 1.58; N 1.92 -1.47 0.58; N 1.50 0.48 -2.00; N -1.86 -1.07 -1.61; N -0.80 -2.79 0.33; Si -0.15 2.93 0.92; Si 2.18 2.10 0.76; Hf 3.06 0.13 -0.68; Hf -2.76 -1.60 0.19; Hf 0.67 2.53 -2.05; Hf 0.21 -3.10 -1.49; Hf -0.82 -0.16 3.38; N -1.32 2.27 -2.38; N 1.26 0.37 3.35"}, "moving_most_across_the_top": "Si, 6.0 Å from the guest", "at_the_end": {"neighbours": {"Hf": {"count": 12, "shortest_Å": 3.13, "mean_Å": 3.71}, "N": {"count": 6, "shortest_Å": 2.39, "mean_Å": 2.63}, "Si": {"count": 1, "shortest_Å": 3.4, "mean_Å": 3.4}}, "charge_e": 1.86, "volume_Å³": 19.4, "moment_μB": 0.0}, "jump_Å": 4.01, "neighbours_left_behind": 12, "other_atoms_that_moved_over_1_Å": ["Hf 2.0", "Si 1.9", "Hf 1.8", "Si 1.3", "N 1.1"], "band": [[0.0, 0.0], [1.1, 1.35], [2.0, 1.89], [2.5, 2.86], [2.9, 3.18], [3.0, 3.38], [3.3, 3.42], [3.7, 2.51], [4.0, 2.33], [4.0, 2.28], [4.0, 2.17]], "other_bands'_tops_eV": ["4.03", "3.80 (unfinished)", "4.96 (unfinished)"], "moved_with_spin": false, "rise_in_the_cell's_pressure_from_start_to_top_GPa": -0.73}}], "run_times": ["a search for paths on the learned potential PET-MAD-S 1.6 (113 atoms): 4,456 s on 16 vCPUs (AMD EPYC).", "r²SCAN relaxations and elastic bands in our DFT code, for a guest in a void, 15 runs (113 atoms): 38 to 101 s each on one H100.", "searches for saddles and their ends with a learned potential, and not DFT, 7 runs (113 atoms): 23 to 120 s each on one shared H100.", "a search for paths on the learned potential PET-MAD-S 1.6, 2 runs (113 atoms): 1,554 to 1,818 s each on 4 vCPUs (AMD EPYC).", "searches for lower electronic states, and single points in r²SCAN, PBEsol and RPBE, in our DFT code, 9 runs (112 to 113 atoms): 42 to 175 s each on one H100.", "r²SCAN relaxation of an element's crystal in our DFT code (4 atoms): 338 s on 8 vCPUs (AMD EPYC).", "PBEsol relaxation of an element's crystal in our DFT code (4 atoms): 19 s on 8 vCPUs (AMD EPYC).", "RPBE relaxation of an element's crystal in our DFT code (4 atoms): 20 s on 8 vCPUs (AMD EPYC)."]}